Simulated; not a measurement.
{"formula": "C18H28F6O6Zn", "space_group": "P-1", "property": "Bader charges", "method": {"name": "r²SCAN+rVV10, with Bader's analysis of the density", "program": "our DFT code", "known_error": "In our tests on over 100 crystals, our DFT code's and VASP's mean charges of an element differed by 0.01 e in the median, and by about 0.3 e at most, in perchlorates, where our DFT code's match a calculation with all the electrons."}, "notes": ["Sites are numbered by element in the order of the structure's list, and are given only where an element's atoms differ by 0.05 e or more.", "A Bader charge is not an oxidation state: in a salt it's usually smaller, and in an alloy it also counts how the atoms share the space.", "Our own script averages the atoms' charges, and gives any maximum of the density on a bond between two like atoms of a non-metal or metalloid to those atoms.", "The remaining notes are on the crystal's structure and ground state.", "In a crystal of molecules, the gap in r²SCAN+rVV10 was typically 35 to 45% narrower than by G₀W₀ in our tests."], "structure": {"cell": {"a": 5.338, "b": 8.568, "c": 11.802, "alpha": 78.7, "beta": 82.22, "gamma": 88.67}, "sites": [["Zn", "1a", 0, 0, 0], ["H", "2i", 0.0658, 0.4357, 0.6705], ["H", "2i", 0.0376, 0.3129, 0.5682], ["H", "2i", 0.0885, 0.6438, 0.0428], ["H", "2i", 0.152, 0.9839, 0.6322], ["H", "2i", 0.2757, 0.4606, 0.5385], ["H", "2i", 0.2754, 0.6404, 0.9064], ["H", "2i", 0.3508, 0.9081, 0.3897], ["H", "2i", 0.3649, 0.7245, 0.4874], ["H", "2i", 0.3388, 0.7334, 0.2285], ["H", "2i", 0.4117, 0.4018, 0.7911], ["H", "2i", 0.3688, 0.5617, 0.3375], ["H", "2i", 0.4186, 0.6081, 0.0373], ["H", "2i", 0.4066, 0.1295, 0.5195], ["H", "2i", 0.4836, 0.8674, 0.9449], ["C", "2i", 0.084, 0.1024, 0.2115], ["C", "2i", 0.0939, 0.0015, 0.7199], ["C", "2i", 0.1712, 0.373, 0.6074], ["C", "2i", 0.1829, 0.2345, 0.2647], ["C", "2i", 0.2001, 0.1316, 0.7563], ["C", "2i", 0.2724, 0.6734, 0.9915], ["C", "2i", 0.3593, 0.2554, 0.6658], ["C", "2i", 0.4791, 0.8179, 0.4278], ["C", "2i", 0.4738, 0.6545, 0.2733], ["O", "2i", 0.1607, 0.1554, 0.8588], ["O", "2i", 0.1856, 0.1067, 0.1069], ["O", "2i", 0.3091, 0.8406, 0.9795], ["F", "2i", 0.0698, 0.239, 0.3729], ["F", "2i", 0.15, 0.3779, 0.1979], ["F", "2i", 0.4328, 0.2178, 0.2704]], "relaxed_in": "r²SCAN+rVV10", "starting_structure": "a measured one from the Crystallography Open Database"}, "values": {"mean_charges_e": {"Zn": 1.46, "H": 0.07, "C": 0.45, "O": -1.21, "F": -0.68}, "charges_of_unlike_sites_e": {"H1": 0.03, "H2": 0.02, "H3": 0.06, "H4": 0.07, "H5": 0.0, "H6": 0.02, "H7": 0.01, "H8": 0.01, "H9": 0.02, "H10": 0.02, "H11": 0.0, "H12": 0.03, "H13": 0.01, "H14": 0.64, "C1": 0.82, "C2": -0.03, "C3": -0.02, "C4": 1.84, "C5": 0.89, "C6": 0.48, "C7": 0.07, "C8": -0.02, "C9": -0.01}, "mean_basin_volumes_Å3": {"Zn": 8.6, "H": 6.4, "C": 8.1, "O": 15.1, "F": 15.3}}, "ground_state": {"method": "r²SCAN+rVV10", "program": "our DFT code", "energy_above_hull_meV_per_atom": 205, "magnetic_order": "none"}, "notes_on_the_results": {"notes": ["The remaining notes are on the crystal's structure and ground state.", "Its volume ends 6% smaller than in the measured structure from which it began. The calculation leaves out thermal and zero-point expansion."]}, "run_times": {"this_property": ["Our DFT code, r²SCAN+rVV10 single point with Bader charges (59 atoms, 84 k-points): 61 s on 16 vCPUs (Intel Xeon)."]}}